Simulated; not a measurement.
{"formula": "NiMnF6", "space_group": "R-3", "property": "dielectric response", "method": {"name": "r²SCAN+U (U = 2.4 eV on Ni and 1.7 eV on Mn) finite displacements for the vibrations and the Born charges, by forces and Berry phases, and HSE06 perturbation theory for the electronic permittivity, at 0 K, in its magnetic order", "program": "dft", "known_error": "In our tests of this method on magnetic insulators in which HSE06 gave a value, most of them with a U, the electronic permittivity was typically 5% from the measured one (12 crystals, whose mean errors reached 10%), and the static one typically 7% (15, many measured at room temperature, whose mean errors reached 21%)."}, "notes": ["Perturbation theory here doesn't take r²SCAN with spin, so the electronic permittivity is HSE06's, on the same structure.", "The indices and the reflectance, at normal incidence, hold well below the gap and above the vibrations, and the polarisability is by Clausius and Mossotti's relation. A single permittivity is a mean over directions, and the single index and the reflectance follow from the mean electronic permittivity. The principal indices are listed lowest first, and the birefringence is their spread.", "Tensors have x along a and y in the plane of a and b, and a Born tensor is that of the atom at its site's listed position, with a row for each direction of the field.", "The listed frequencies are harmonic, at Γ and transverse, with each degenerate set given once. Stability away from Γ wasn't calculated.", "The remaining notes are on the crystal's structure and ground state.", "In our tests on five chlorides and bromides, the gap in r²SCAN with a U was up to 1.5 eV too narrow. We have tested no fluoride, whose gap may be several eV too narrow.", "r²SCAN+U can choose the wrong magnetic order, or give one to a crystal that really has none."], "structure": {"cell": {"a": 4.906, "c": 13.204}, "sites": [["Ni", "3a", 0, 0, 0], ["Mn", "3b", 0, 0, 0.5], ["F", "18f", 0.0184, 0.3796, 0.2461]], "relaxed_in": "r²SCAN+U (U = 2.4 eV on Ni and 1.7 eV on Mn)", "starting_structure": "a calculated one from the Materials Cloud three-dimensional crystals database, as copied in the data set Massive Atomic Diversity"}, "values": {"static_permittivity": 5.51, "electronic_permittivity": 2.92, "ionic_permittivity": 2.59, "refractive_index": 1.71, "principal_refractive_indices": [1.698, 1.698, 1.731], "birefringence": 0.033, "reflectance_below_the_gap": 0.069, "electronic_polarisability_Å3_per_formula_unit": 8.55, "static_permittivity_tensor": [[5.3, 0, 0], [0, 5.3, 0], [0, 0, 5.94]], "electronic_permittivity_tensor": [[2.88, 0, 0], [0, 2.88, 0], [0, 0, 3.0]], "born_charges_e": [{"site": "Ni", "mean": 2.5, "tensor": [[2.41, -0.34, 0], [0.34, 2.41, 0], [0, 0, 2.68]]}, {"site": "Mn", "mean": 3.92, "tensor": [[3.89, 0.55, 0], [-0.55, 3.89, 0], [0, 0, 3.99]]}, {"site": "F", "mean": -1.07, "tensor": [[-1.1, -0.55, 0.65], [-0.48, -1.0, 0.54], [0.61, 0.58, -1.11]]}], "infrared_active_frequencies_cm-1": [209, 214, 255, 295, 370, 389, 591, 596], "permittivity_that_each_adds": [0.27, 0.39, 0.41, 0.14, 0.04, 0.15, 0.77, 0.42], "other_optical_frequencies_cm-1": [144, 220, 307, 327, 513, 616], "highest_polar_longitudinal_frequency_cm-1": 719}, "ground_state": {"method": "r²SCAN+U", "program": "dft", "energy_above_hull_meV_per_atom": 0, "magnetic_order": "ferromagnetic"}, "notes_on_the_results": {"notes": ["Of the 2.59 that the ions add to the mean permittivity, 0.77 comes from the vibration at 591 cm⁻¹ (kinetic energy 63% F and 37% Mn), 0.42 from that at 596 cm⁻¹ (60% F and 40% Mn) and 0.41 from that at 255 cm⁻¹ (47% F, 39% Ni and 14% Mn). The lowest vibration that adds 0.1 or more is at 209 cm⁻¹ (80% F and 19% Ni), and adds 0.27. The polar vibrations' mean frequency, weighted by what each adds and taken over inverse squares, is 309 cm⁻¹.", "The lowest optical vibration's kinetic energy is 100% F, and the highest one's 100% F.", "The structure's symmetry forbids piezoelectricity.", "For comparison, the crystal was relaxed again and calculated wholly in PBEsol, with a U of 3.9 eV on Mn and 6.2 eV on Ni. Its volume there is 2.1% larger. That gives a mean electronic permittivity of 3.21 and a static one of 5.98, with the lowest vibration at 129 cm⁻¹. That relaxation, and any run in PBEsol with phonons or Berry phases, count in this record's times, but not in its values."]}, "run_times": {"this_property": ["r²SCAN+U finite-difference Γ-point phonons with their ground state (8 atoms, 196 k-points, spin-polarised): 2.6 min on 16 vCPUs (AMD EPYC).", "r²SCAN+U single point with Berry-phase polarisation, 9 runs (8 atoms, 6×6×6 k-mesh, spin-polarised): 31 s to 1.7 min each on 4 vCPUs (AMD EPYC), summing to 12 min.", "HSE06 single point (8 atoms, 4×4×4 k-mesh, spin-polarised): 13 s on 16 vCPUs (AMD EPYC).", "HSE06 DFPT permittivity and Born charges with their ground state (8 atoms, 4×4×4 k-mesh, 4×4×4 k-mesh for the field's response in a reduced basis, 3×3×3 k-mesh for the exact exchange in that response, spin-polarised): 11 min on 16 vCPUs (AMD EPYC).", "PBEsol+U single point, 2 runs (8 atoms, spin-polarised): 5 s (100 k-points) and 13 s (432 k-points) on 4 vCPUs (AMD EPYC).", "PBEsol+U relaxation (8 atoms, 100 k-points, spin-polarised, 7 steps): 10 s on 4 vCPUs (AMD EPYC).", "PBEsol+U single point with band energies, 3 runs (8 atoms, 432 k-points, spin-polarised): from 9 s (bands at 30 k-points) to 18 s (bands at 145 k-points) on 4 vCPUs (AMD EPYC), summing to 37 s.", "PBEsol+U DFPT Γ-point phonons, permittivity and Born charges with their ground state (8 atoms, 196 k-points, spin-polarised): 1.9 min on 16 vCPUs (AMD EPYC).", "Together these used 4.9 vCPU-hours."]}}